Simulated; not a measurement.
{"formula": "SrZn6Si2", "space_group": "P4/mmm", "property": "electric field gradients and quadrupole couplings", "method": {"name": "r²SCAN", "program": "dft", "known_error": "In our tests on 74 crystals, 83 quadrupole couplings of various elements lay typically 10% from the measured ones, and within 25% four times in five, though small ones can be far off."}, "caution": "Some of these results are doubtful; see the notes after them.", "structure": {"cell": {"a": 4.115, "c": 8.972}, "sites": [["Sr", "1a", 0, 0, 0], ["Zn", "1b", 0, 0, 0.5], ["Zn", "1d", 0.5, 0.5, 0.5], ["Zn", "4i", 0, 0.5, 0.3031], ["Si", "2h", 0.5, 0.5, 0.1422]], "relaxed_in": "r²SCAN", "starting_structure": "a calculated one from the Alexandria database"}, "values": {"sites": null}, "ground_state": {"method": "r²SCAN", "program": "dft", "energy_above_hull_meV_per_atom": 112, "magnetic_order": "none"}, "notes_on_the_results": {"notes": ["The gradients are for atoms at rest. Vzz is the tensor's principal value of largest size, in 10²¹ V/m², and η its asymmetry. C_Q is the size of eQVzz/h, for ⁶⁷Zn, which has spin 5/2 and Q = +122 mb (Stone, IAEA, INDC(NDS)-0833, 2021). A site's number counts its element's sites in the structure's order. None is given as a value, since a gradient at Zn didn't settle.", "At Zn1, Vzz = −2.48 along c and η = 0, so ⁶⁷Zn has C_Q = 7.32 MHz and its highest NQR line at 2.20 MHz.", "The gradient at Zn2 didn't settle, since its Vzz of about +0.38 changes by 0.13 on a coarser mesh of k-points.", "At Zn3, Vzz = +2.91 at right angles to c and η = 0.22, so ⁶⁷Zn has C_Q = 8.58 MHz and its highest NQR line at 2.55 MHz.", "Vzz at other sites: Sr +2.10, Si +3.52.", "At another element's site that isn't called unsure, a coarser mesh of k-points may change the gradient by up to a quarter, or by 0.04 × 10²¹ V/m² where it is small."]}, "run_times": {"this_property": ["r²SCAN single point with electric field gradients (9 atoms, 2,700 k-points): 17 s on 16 vCPUs (AMD EPYC).", "r²SCAN single point with electric field gradients (9 atoms, 1,210 k-points): 24 s on 4 vCPUs (AMD EPYC).", "Together these used 6.1 vCPU-minutes."]}}